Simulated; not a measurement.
{"formula": "Y2Mo3O12", "space_group": "Pba2", "property": "point defect", "of": {"defect": "Co on Mo's site", "site": ["Mo", "4c", 0.205, 0.5119, 0.0936]}, "method": {"name": "HSE06 supercell at one k-point, with the atoms held where r²SCAN left them after a search in PBEsol, and corrected for its size", "program": "VASP 6.6.1, with our DFT code for the band gap and the permittivities, and pydefect 0.10.1 for the correction", "known_error": "Twelve levels of V to Ni in five semiconductors, none an oxide or halide, lay 0.2 eV too near the valence band on average and up to 0.75."}, "notes": ["Only the nearest neighbours are listed, so longer bonds may be left out.", "The remaining notes are on the crystal's structure and ground state.", "A real form can lie above another if it is made at high pressure or temperature. DFT can also misrank two forms, as r²SCAN puts rutile above anatase, and hcp Co above bcc.", "In a wide-gap oxide of Ti, V, Nb, Ta, Mo or W, the gap in r²SCAN is typically 0 to 15% below the measured edge of absorption, by our tests."], "caution": "Some of these results are doubtful; see the notes after them.", "values": {"host_band_gap_eV": 5.03, "stable_charges": [1, 0, -1, -2, -3], "further_charges_may_be_stable": true, "transition_levels": [{"charges": "+1/0", "above_valence_band_eV": 0.9, "below_conduction_band_eV": 4.13}, {"charges": "0/-1", "above_valence_band_eV": 1.71, "below_conduction_band_eV": 3.32}, {"charges": "-1/-2", "above_valence_band_eV": 2.59, "below_conduction_band_eV": 2.45}, {"charges": "-2/-3", "above_valence_band_eV": 4.09, "below_conduction_band_eV": 0.94}]}, "structure": {"cell": {"a": 10.319, "b": 10.353, "c": 10.601}, "sites": [["Y", "4c", 0.0067, 0.1876, 0], ["Y", "4c", 0.1878, 0.5038, 0.4744], ["Mo", "4c", 0.0026, 0.7937, 0.38], ["Mo", "4c", 0.205, 0.5119, 0.0936], ["Mo", "4c", 0.2422, 0.7563, 0.7368], ["O", "4c", 0.0065, 0.3726, 0.4284], ["O", "4c", 0.0224, 0.1951, 0.2166], ["O", "4c", 0.1188, 0.1168, 0.4566], ["O", "4c", 0.1141, 0.3854, 0.0278], ["O", "4c", 0.122, 0.8291, 0.8306], ["O", "4c", 0.1279, 0.9945, 0.0476], ["O", "4c", 0.1446, 0.1807, 0.837], ["O", "4c", 0.1546, 0.665, 0.0419], ["O", "4c", 0.1589, 0.8475, 0.4185], ["O", "4c", 0.1695, 0.6421, 0.6363], ["O", "4c", 0.1823, 0.3746, 0.6427], ["O", "4c", 0.1921, 0.5105, 0.2583]], "relaxed_in": "r²SCAN", "starting_structure": "a measured one from the Crystallography Open Database"}, "ground_state": {"method": "r²SCAN", "program": "our DFT code", "energy_above_hull_meV_per_atom": 7, "magnetic_order": "none"}, "notes_on_the_results": {"notes": ["Charges from +1 to −4 were calculated, in a supercell of 68 atoms whose images lie 10.3 Å apart. There, at one mean-value k-point, away from Γ, VASP relaxed 31 defect structures with PBEsol, and then, with r²SCAN, the best at each charge that the defect held. A relaxation stops, often at its first step in the second functional, once it is predicted to gain under 4 meV more in the first or 8 meV in the second, and that gain is counted. One that runs out of steps may have up to 50 meV left. The size correction (after Kumagai and Oba) uses a static permittivity of 8.2 to 8.4 by axis. Of three sites it is on the one that is lowest at a charge of −3, by 0.10 and 1.01 eV in PBEsol. Its other charges were started only there, and on another site its levels may differ.", "VASP then ran HSE06 on six of the defect's structures and on the perfect cell, with the atoms held. Those are the states that were stable in r²SCAN or might become so, with any other spin that lay lowest in PBEsol but that neither of the two could hold, and the hybrid hasn't tested any other charge. The valence-band top is the perfect cell's highest level, moved by r²SCAN's step from its k-point to the true top, and the gap of 5.0 eV is HSE06's by our DFT code.", "As the Fermi level rises through the gap, the defect's charge goes from +1 to 0, then −1, then −2, then −3. (+1/0) lies 0.90 eV above the valence-band top and 4.13 eV below the conduction-band bottom. (0/−1) lies 1.71 eV above the valence-band top and 3.32 eV below the conduction-band bottom. (−1/−2) lies 2.59 eV above the valence-band top and 2.45 eV below the conduction-band bottom. (−2/−3) lies 4.09 eV above the valence-band top and 0.94 eV below the conduction-band bottom.", "Counting from the valence-band top, the study from r²SCAN's energies, in the same gap, has (+1/0) at 1.33 eV; (0/−1) at 2.11 eV; (−1/−2) at 3.07 eV; (−2/−3) at 4.57 eV.", "At a charge of −3, with four unpaired electrons and 79% of the atoms' spin on one Co, it has 4 O at 1.80 to 1.97 Å, where Mo had 4 O at 1.75 to 1.80 Å. At a charge of −2, with five unpaired electrons and 67% of the atoms' spin on one Co, it has 4 O at 1.77 to 1.88 Å, where Mo had 4 O at 1.75 to 1.80 Å. At a charge of −1, with four unpaired electrons and 65% of the atoms' spin on one Co, it has 4 O at 1.70 to 1.82 Å, where Mo had 4 O at 1.75 to 1.80 Å. At a charge of 0, with one unpaired electron and 81% of the atoms' spin on two O and one Co, it has 4 O at 1.64 to 1.72 Å, where Mo had 4 O at 1.75 to 1.80 Å. At a charge of +1, with two unpaired electrons and 95% of the atoms' spin on four O and one Co, it has 4 O at 1.62 to 1.67 Å, where Mo had 4 O at 1.75 to 1.80 Å.", "At a charge of −4 the run of a structure that isn't among the stable ones in r²SCAN didn't finish soundly, and is left out.", "At a charge of −3, HSE06 leaves a force of 0.8 eV/Å, net of any in the perfect cell, on an atom, so that state might gain up to some tenths of an eV by relaxing.", "At a charge of +1 at least one starting structure didn't settle, or rearranged the whole cell, and is left out. Where Co has a partly filled d or f shell, its levels are less sure, since its structures and spins come from semilocal functionals, and a hybrid too can misplace such a shell. At a charge of −4 a state with five unpaired electrons lay lowest in PBEsol, but had some of its charge in a band. So the one that was kept, with three unpaired electrons, may be an excited state, and that charge more stable than it seems.", "In r²SCAN another spin lay about as low at a charge of 0. The hybrid may not have been run with that spin, so such a charge may be more stable than it seems here.", "In the study in r²SCAN, the last electron at a charge of −3 is bound hardly more deeply, if at all, than one that traps itself in the perfect crystal, which gains 0.75 eV with its self-interaction avoided. So it may belong or pass to the host, and that charge may not be stable. In such a compound of Mo, HSE06's gap may be too wide as well as too narrow, and the levels' depths err with it.", "The remaining notes are on the crystal's structure and ground state.", "The crystal lies 7 meV per atom above another structure of this formula, one built by analogy with a form of Sm₂Mo₃O₁₂, in space group C2/c."]}, "run_times": {"this_property": ["Our DFT code, r²SCAN single point (68 atoms, 3×3×3 k-mesh): 26 s on 16 vCPUs (AMD EPYC).", "Our DFT code, HSE06 single point with band energies (68 atoms, 4 k-points, bands at 2 k-points): 5.6 min on 32 vCPUs (AMD EPYC).", "Our DFT code, r²SCAN single point with band energies (68 atoms, 3×3×3 k-mesh, bands at 4 k-points): 28 s on 16 vCPUs (AMD EPYC).", "Our DFT code, r²SCAN DFPT Γ-point phonons, permittivity and Born charges with their ground state (68 atoms, 3×3×3 k-mesh, further k-points of its own for the field's response): 20 min on 16 vCPUs (AMD EPYC).", "pydefect, finite-size charge corrections, 37 runs: 2 to 3 s each on 4 vCPUs, summing to 89 s.", "Its runs, timed or not, include those on the perfect crystal, and the semilocal search for the defect's structures."]}}